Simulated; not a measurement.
{"formula": "SrCa8Sb6", "space_group": "R-3", "property": "refractive index and optical absorption", "method": {"name": "r²SCAN+rVV10 by independent particles, moved to HSE06's gap, without excitons, local fields, phonons or spin–orbit coupling", "program": "dft", "known_error": "In our tests on 54 crystals with direct gaps over 1.2 eV, it missed the refractive index measured below the gap by 3% on average, while Abbe numbers were about a quarter too high, and absorption near the edge was often only half the measured."}, "notes": ["If p, d or f levels of Sb form a band edge, spin–orbit coupling mixes them, which can brighten a weak or forbidden transition, though not one that parity forbids.", "The onsets share the error of HSE06's gap. In our tests on 150 semiconductors to which it gave 1 to 4 eV, HSE06 missed the measured gap by 0.3 eV on average, and was up to about 1 eV too narrow in ionic ones.", "Coordinates of k are in the reciprocal axes of the conventional cell.", "The remaining notes are on the crystal's structure and ground state.", "The gap in r²SCAN+rVV10 is typically 20 to 30% too narrow, by our tests."], "caution": "Some of these results are doubtful; see the notes after them.", "values": {"refractive_index_at_long_wavelengths": 2.75, "electronic_permittivity": 7.58, "refractive_index_at_589_nm": 3.29, "refractive_index_at_589_nm_by_polarisation": {"across c": 3.24, "along c": 3.38}, "birefringence_at_long_wavelengths": 0.065, "birefringence_at_589_nm": 0.135, "abbe_number": null, "onset_of_direct_absorption_at_1_per_μm_eV": 2.43, "onset_above_band_gap_eV": 0.9, "onset_of_direct_absorption_at_10_per_μm_eV": 2.57, "direct_absorption_at_589_nm_per_μm": 0.015, "efficiency_of_an_ideal_solar_cell_0.5_μm_thick_by_direct_absorption_percent": 8.2}, "structure": {"cell": {"a": 8.846, "c": 22.796}, "sites": [["Sr", "3a", 0, 0, 0], ["Ca", "6c", 0, 0, 0.3331], ["Ca", "18f", 0.0011, 0.3322, 0.1151], ["Sb", "18f", 0.0009, 0.3378, 0.924]], "relaxed_in": "r²SCAN+rVV10", "starting_structure": "a calculated one from the Alexandria database"}, "ground_state": {"method": "r²SCAN+rVV10", "program": "dft", "energy_above_hull_meV_per_atom": 25, "magnetic_order": "none"}, "notes_on_the_results": {"notes": ["Every transition is moved up by 0.33 eV, which makes the least direct gap 2.01 eV, as in HSE06. The band gap in HSE06 is 1.53 eV, and without phonons nothing is absorbed between the two.", "The transition across r²SCAN+rVV10's least direct gap, at a point near k = (0, 0, 0.2), is forbidden or nearly so: its Kane energy 2|p|²/m is under 0.01 eV. The first transition at that point whose mean Kane energy is 1 eV or more lies 0.47 eV higher.", "Direct absorption that is under 1 per μm, but can still matter in a thick piece, begins at the least direct gap of 2.01 eV.", "The polarisations' onsets lie close together: their spread, from where one reaches 1 per μm to where all do, is 0.05 eV.", "Up to 9 eV, the mean ε₂, smoothed, has peaks of 15 at 3.2 eV and 11 at 4.7 eV.", "Light of 589 nm lies above the direct gap, so the index there is the real part of a complex one, which we haven't tested and which can change fast with the wavelength. The mean index rises by 0.9707 from 656 to 486 nm, for an Abbe number of 2.4, which doesn't count, since the crystal absorbs at or near those wavelengths.", "Sunlight (AM1.5G) offers 28.1 mA/cm² above the band gap of 1.53 eV, of which a film 500 nm thick on a mirror, with no reflection at its front, absorbs 7.5 by direct transitions. With only the radiative loss of a perfect absorber with that gap, a film's efficiency would be 8.2%. With so indirect a gap a real film also absorbs with a phonon's help, as silicon does, and could be far more efficient.", "Spin–orbit coupling, which is left out, narrows the least direct gap by 0.06 eV, and may move the onsets by as much."]}, "run_times": {"this_property": ["HSE06 single point with band energies (15 atoms, 3×3×3 k-mesh, bands at 4 k-points): 37 s on 16 vCPUs (AMD EPYC).", "r²SCAN+rVV10 single point with independent-particle optics, 2 runs (15 atoms, 50 k-points): 49 s (1 k-point for the optics, 76 empty bands) and 18 min (133 empty bands) on 4 vCPUs (AMD EPYC).", "Together these used 84 vCPU-minutes."]}}